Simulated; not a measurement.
{"material": "VPd₂ on Ge(110)", "family": "metallic compounds on silicon and germanium", "design": {"semiconductor": "Ge", "face": "(110)", "contact": "VPd2"}, "name": "VPd₂ on Ge(110)", "semiconductor": "Ge", "semiconductor_face": "(110)", "contact": "VPd2", "contact_structure": "relaxed from COD 1523676", "contact_space_group": "Immm", "spin": "none, so any magnetic order is left out", "terminating_element": null, "segregated_element": null, "method": "Periodic cells of alternating semiconductor and contact, each with two interfaces and its own orientation of the contact, which takes the strain. The learned potential PET-MAD chose each cell's endings and arrangement. Our DFT code then relaxed all but the semiconductor's middle in r²SCAN (PAW, 480 eV). A barrier joins r²SCAN's Fermi level to the bulk's HSE06 band edges through the electrostatic potential in that middle, with spin–orbit coupling in the valence edge. It and the interface energy are means of the cell's two interfaces. The interface energy is against the bulk semiconductor and the strained contact, whose strain energy is the learned potential's, at the chemical potentials given, which are in the middle of any range that is left free, and against the pure element for any added atoms. That with no reservoir has each cell at the potentials that favour it least, of those that the two crystals allow. A relaxation has settled once its forces are under 0.12 eV/Å and the next step promises under 0.03 eV, or once they are under 0.35 eV/Å and two steps have gained under 0.03 eV.", "check_against_measurements": {"summary": "This method failed its comparison with measurements on such contacts. Against published barriers of 12 compound contacts on Si and Ge, half of them sputtered nitrides and most with one reading, it was 0.30 eV off (root mean square). The difference between two contacts was 0.36 eV off, which is worse than the 0.26 eV of predicting none, and had the right sign in only 7 of 18 pairs that differ by 0.2 eV or more. Three of the nitrides, including the worst miss, had an amorphous layer at the interface, which the calculation lacks, but it fails without them too. SiGe and interface energies are unchecked. So these values are this method's, and aren't known to be a real contact's.", "properties": {}}, "known_limit": "In the comparison with measurements, six of the seven contacts on Ge whose electron barriers were calculated under 0.35 eV measure 0.49 to 0.60 eV. So a low calculated electron barrier on Ge, or a high one for holes, is probably not a real contact's.", "notes": ["every interface is clean and at 0 K; the search lets the outer 3 to 4 Å of each crystal mix, which for a reactive metal can take up most or all of the contact, as that may be only 11 Å thick", "the search is short and can miss the lowest arrangement, and the barriers have no image lowering or band bending", "the k-mesh is shifted to leave out the zone's centre, so states at a band's very edge aren't sampled; a negative barrier means that the Fermi level lies in the band, and its size is rough", "VASP supplied the band edges' small steps from the k-mesh to the true extrema, and the spin–orbit shift"], "caution": "Some of these results are doubtful; see the notes after them.", "electron_barrier_eV": 0.68, "hole_barrier_eV": -0.02, "hse06_band_gap_eV": 0.65, "interface_energy_J_per_m2": -0.14, "interface_energy_with_no_reservoir_J_per_m2": 0.25, "values_are": "means over the cells", "cells_without_a_result": 0, "barrier_standard_error_eV": 0.08, "barrier_standard_error_is": "from the 0.14 eV by which such a contact's cells usually scatter", "chemical_potentials_against_the_elements_eV": {"Ge": 0.0, "V": -0.42, "Pd": -0.21}, "cells": [{"contact_face": "(001)", "contact_strains_percent": [0.3, -1.6], "area_angstrom2": 91.1, "formula": "Ge107Pd75V27", "electron_barrier_eV": 0.62, "hole_barrier_eV": 0.03, "interface_energy_J_per_m2": -0.14, "rough_electron_barriers_at_the_semiconductors_upper_and_lower_faces_from_the_field_in_its_middle_eV": [0.55, 0.7], "depth_of_the_deepest_atom_whose_bonding_differs_from_the_bulks_angstrom": 4.0, "k_mesh": [4, 2, 1], "largest_force_eV_per_angstrom": 0.082, "relaxation_settled": true, "thickest_mixed_layer_angstrom": 4.5, "contact_atoms": 102, "contact_atoms_over_3.6_angstrom_from_the_semiconductors": 45, "structure_from_the_learned_potential": {"lattice_angstrom": [[8.027, 0.0, 0.0], [0.0, 11.351, 0.0], [3.586, 2.687, 41.976]], "species": ["V", "V", "V", "V", "V", "V", "V", "V", "V", "Ge", "Pd", "Pd", "Pd", "Pd", "Pd", "Pd", "Pd", "Pd", "Ge", "Ge", "Pd", "Pd", "Pd", "Pd", "Pd", "Pd", "Ge", "Ge", "Ge", "Ge", "Ge", "Pd", "Pd", "Ge", "Ge", "Pd", "Ge", "Pd", "Pd", "Ge", "Ge", "Ge", "Ge", "Ge", "Ge", "Ge", "Ge", "Ge", "Ge", "Ge", "Ge", "Ge", "Ge", "Ge", "Ge", "Ge", "Ge", "Ge", "Ge", "Ge", "Ge", "Ge", "Ge", "Ge", "Ge", "Ge", "Ge", "Ge", "Ge", "Ge", "Ge", "Ge", "Ge", "Ge", "Ge", "Ge", "Ge", "Ge", "Ge", "Ge", "Ge", "Ge", "Ge", "Ge", "Ge", "Ge", "Ge", "Ge", "Ge", "Ge", "Ge", "Ge", "Ge", "Ge", "Ge", "Ge", "Ge", "Ge", "Ge", "Ge", "Ge", "Ge", "Ge", "Ge", "Ge", "Ge", "Ge", "Ge", "Ge", "Ge", "Ge", "Ge", "Ge", "Ge", "Ge", "Ge", "Ge", "Ge", "Ge", "Ge", "Ge", "Pd", "Pd", "Ge", "Ge", "Ge", "Ge", "Ge", "Ge", "Ge", "Pd", "Pd", "Pd", "Ge", "Pd", "Pd", "Pd", "Pd", "Pd", "Pd", "Ge", "Ge", "Ge", "Pd", "Ge", "Ge", "Ge", "Pd", "Pd", "Pd", "Pd", "Pd", "Pd", "Pd", "Pd", "V", "V", "V", "V", "V", "V", "V", "V", "V", "Pd", "Pd", "Pd", "Pd", "Pd", "Pd", "Pd", "Pd", "Pd", "Pd", "Pd", "Pd", "Pd", "Pd", "Pd", "Pd", "Pd", "Pd", "V", "V", "V", "V", "V", "V", "V", "V", "V", "Pd", "Pd", "Pd", "Pd", "Pd", "Pd", "Pd", "Pd", "Pd", "Pd", "Pd", "Pd", "Pd", "Pd", "Pd", "Pd", "Pd", "Pd"], "cartesian_positions_angstrom": [[7.912, 7.901, -15.78], [2.58, 0.285, -15.845], [5.12, 4.163, -15.752], [7.874, 0.386, -15.764], [8.098, 4.121, -15.679], [5.319, 0.348, -15.771], [2.636, 4.14, -15.719], [2.568, 7.965, -15.712], [5.301, 7.899, -15.679], [3.909, 2.058, -14.52], [3.915, 6.127, -14.4], [1.194, 9.921, -14.405], [3.887, 9.887, -14.377], [1.255, 6.025, -14.3], [1.345, 2.124, -14.262], [6.539, 9.862, -14.29], [6.624, 2.513, -14.194], [6.589, 5.709, -14.196], [7.871, 7.87, -13.236], [7.717, 0.375, -13.017], [4.284, 3.826, -12.896], [2.476, 8.104, -12.782], [5.119, 0.671, -12.715], [5.435, 7.853, -12.666], [0.335, 4.134, -12.409], [2.203, 0.078, -12.278], [3.534, 6.059, -11.976], [2.246, 2.58, -12.015], [4.221, 9.804, -11.92], [6.304, 3.005, -11.721], [0.945, 9.013, -11.081], [7.976, 11.152, -10.418], [5.944, 5.472, -11.331], [6.778, 7.673, -10.436], [6.162, 1.329, -9.909], [2.607, 4.367, -10.402], [0.247, 5.422, -10.22], [4.159, -0.019, -10.068], [2.102, 7.126, -10.048], [2.002, 1.016, -9.839], [4.398, 6.272, -9.425], [8.04, 10.063, -8.124], [3.995, 4.222, -8.039], [1.934, 2.816, -8.069], [6.003, 2.84, -7.992], [6.04, 8.531, -8.096], [7.98, 4.271, -8.041], [4.0, 9.978, -8.082], [1.986, 8.526, -8.044], [6.02, 7.095, -6.02], [6.02, 1.419, -6.02], [2.007, 7.095, -6.02], [2.007, 1.419, -6.02], [0.0, 0.0, -6.02], [0.0, 5.676, -6.02], [4.013, 0.0, -6.02], [4.013, 5.676, -6.02], [0.0, 9.932, -4.013], [0.0, 4.257, -4.013], [4.013, 9.932, -4.013], [4.013, 4.257, -4.013], [2.007, 2.838, -4.013], [2.007, 8.514, -4.013], [6.02, 2.838, -4.013], [6.02, 8.514, -4.013], [2.007, 1.419, -2.007], [2.007, 7.095, -2.007], [6.02, 1.419, -2.007], [6.02, 7.095, -2.007], [4.013, 5.676, -2.007], [4.013, 0.0, -2.007], [0.0, 5.676, -2.007], [0.0, 0.0, -2.007], [4.013, 4.257, 0.0], [4.013, 9.932, 0.0], [0.0, 4.257, 0.0], [0.0, 9.932, 0.0], [6.02, 8.514, 0.0], [6.02, 2.838, 0.0], [2.007, 8.514, 0.0], [2.007, 2.838, 0.0], [6.02, 7.095, 2.007], [6.02, 1.419, 2.007], [2.007, 7.095, 2.007], [2.007, 1.419, 2.007], [0.0, 0.0, 2.007], [0.0, 5.676, 2.007], [4.013, 0.0, 2.007], [4.013, 5.676, 2.007], [0.0, 9.932, 4.013], [0.0, 4.257, 4.013], [4.013, 9.932, 4.013], [4.013, 4.257, 4.013], [2.007, 2.838, 4.013], [2.007, 8.514, 4.013], [6.02, 2.838, 4.013], [6.02, 8.514, 4.013], [2.007, 1.419, 6.02], [2.007, 7.095, 6.02], [6.02, 1.419, 6.02], [6.02, 7.095, 6.02], [4.013, 5.676, 6.02], [4.013, 0.0, 6.02], [0.0, 5.676, 6.02], [0.0, 0.0, 6.02], [6.03, 2.858, 7.989], [4.009, 4.223, 7.987], [0.02, 4.245, 7.999], [2.0, 8.53, 8.027], [8.017, 9.932, 8.047], [6.014, 8.51, 8.081], [1.988, 2.8, 8.05], [3.987, 9.982, 8.111], [5.961, 1.424, 9.947], [4.129, 5.643, 9.962], [2.095, 7.022, 9.948], [7.938, 11.311, 10.061], [6.18, 7.045, 10.114], [0.197, 5.438, 10.125], [3.878, 0.141, 10.112], [1.793, 1.608, 10.24], [6.554, 5.07, 11.93], [0.989, 3.464, 11.882], [3.341, 4.342, 11.889], [6.474, 2.612, 12.032], [2.208, 7.84, 12.243], [6.15, 8.12, 12.389], [7.523, 10.311, 12.339], [4.295, 10.476, 12.338], [1.477, 1.395, 13.244], [1.865, 10.233, 13.232], [4.87, 3.684, 13.637], [0.303, 7.872, 13.716], [0.134, 5.281, 13.792], [4.066, 8.408, 13.689], [7.045, 0.965, 13.792], [2.53, 5.787, 13.714], [3.865, 0.753, 14.124], [6.059, 6.494, 14.45], [0.853, 3.148, 14.924], [3.234, 3.1, 15.346], [6.487, 3.076, 15.414], [5.684, 10.886, 15.44], [8.091, 10.118, 15.532], [3.926, 6.663, 15.607], [2.691, 10.283, 15.623], [7.368, 7.875, 16.204], [1.933, 8.047, 16.291], [7.513, 5.072, 16.542], [4.85, 4.583, 16.599], [4.858, 8.803, 16.485], [2.166, 1.177, 16.574], [2.147, 5.121, 16.622], [4.84, 1.557, 16.663], [7.537, 1.178, 16.657], [0.824, 3.102, 17.967], [0.89, 10.546, 17.979], [6.087, 6.767, 18.056], [6.269, 10.634, 18.01], [3.603, 10.66, 18.01], [3.566, 6.784, 18.149], [3.32, 3.085, 18.184], [0.688, 6.815, 18.195], [6.349, 3.04, 18.207], [4.828, 4.884, 19.372], [4.865, 1.168, 19.336], [4.853, 8.748, 19.267], [2.142, 4.973, 19.388], [2.178, 1.117, 19.305], [2.183, 8.716, 19.207], [7.506, 4.941, 19.381], [7.563, 1.116, 19.342], [7.52, 8.748, 19.268], [3.499, 3.026, 20.832], [3.51, 10.596, 20.789], [3.515, 6.855, 20.821], [0.838, 3.028, 20.805], [0.844, 10.572, 20.806], [0.831, 6.882, 20.825], [6.194, 3.014, 20.835], [6.188, 10.615, 20.799], [6.182, 6.852, 20.796], [2.171, 1.133, 22.15], [2.189, 8.714, 22.147], [2.165, 4.951, 22.164], [7.548, 1.129, 22.15], [7.504, 8.729, 22.139], [7.524, 4.941, 22.145], [4.819, 1.136, 22.145], [4.848, 8.724, 22.132], [4.848, 4.933, 22.155], [3.496, 3.062, 23.498], [3.502, 10.579, 23.473], [3.517, 6.836, 23.498], [0.84, 3.046, 23.482], [0.846, 10.583, 23.484], [0.831, 6.852, 23.485], [6.183, 3.025, 23.483], [6.18, 10.609, 23.468], [6.184, 6.841, 23.482], [2.165, 1.135, 24.952], [2.171, 8.672, 25.017], [2.17, 5.004, 25.01], [7.529, 1.116, 24.915], [7.521, 8.756, 24.917], [7.525, 4.934, 24.871], [4.83, 1.135, 24.9], [4.854, 8.723, 24.964], [4.85, 4.932, 24.965]]}, "structure_relaxed_in_r2scan": {"lattice_angstrom": [[8.027, 0.0, 0.0], [0.0, 11.351, 0.0], [3.603, 2.677, 41.948]], "species": ["V", "V", "V", "V", "V", "V", "V", "V", "V", "Ge", "Pd", "Pd", "Pd", "Pd", "Pd", "Pd", "Pd", "Pd", "Ge", "Ge", "Pd", "Pd", "Pd", "Pd", "Pd", "Pd", "Ge", "Ge", "Ge", "Ge", "Ge", "Pd", "Pd", "Ge", "Ge", "Pd", "Ge", "Pd", "Pd", "Ge", "Ge", "Ge", "Ge", "Ge", "Ge", "Ge", "Ge", "Ge", "Ge", "Ge", "Ge", "Ge", "Ge", "Ge", "Ge", "Ge", "Ge", "Ge", "Ge", "Ge", "Ge", "Ge", "Ge", "Ge", "Ge", "Ge", "Ge", "Ge", "Ge", "Ge", "Ge", "Ge", "Ge", "Ge", "Ge", "Ge", "Ge", "Ge", "Ge", "Ge", "Ge", "Ge", "Ge", "Ge", "Ge", "Ge", "Ge", "Ge", "Ge", "Ge", "Ge", "Ge", "Ge", "Ge", "Ge", "Ge", "Ge", "Ge", "Ge", "Ge", "Ge", "Ge", "Ge", "Ge", "Ge", "Ge", "Ge", "Ge", "Ge", "Ge", "Ge", "Ge", "Ge", "Ge", "Ge", "Ge", "Ge", "Ge", "Ge", "Ge", "Ge", "Pd", "Pd", "Ge", "Ge", "Ge", "Ge", "Ge", "Ge", "Ge", "Pd", "Pd", "Pd", "Ge", "Pd", "Pd", "Pd", "Pd", "Pd", "Pd", "Ge", "Ge", "Ge", "Pd", "Ge", "Ge", "Ge", "Pd", "Pd", "Pd", "Pd", "Pd", "Pd", "Pd", "Pd", "V", "V", "V", "V", "V", "V", "V", "V", "V", "Pd", "Pd", "Pd", "Pd", "Pd", "Pd", "Pd", "Pd", "Pd", "Pd", "Pd", "Pd", "Pd", "Pd", "Pd", "Pd", "Pd", "Pd", "V", "V", "V", "V", "V", "V", "V", "V", "V", "Pd", "Pd", "Pd", "Pd", "Pd", "Pd", "Pd", "Pd", "Pd", "Pd", "Pd", "Pd", "Pd", "Pd", "Pd", "Pd", "Pd", "Pd"], "cartesian_positions_angstrom": [[7.907, 7.928, -15.769], [2.605, 0.291, -15.808], [5.105, 4.205, -15.73], [7.839, 0.372, -15.757], [8.076, 4.138, -15.612], [5.288, 0.346, -15.738], [2.608, 4.145, -15.673], [2.539, 7.976, -15.763], [5.298, 7.908, -15.726], [3.886, 2.068, -14.467], [3.879, 6.204, -14.41], [1.209, 9.943, -14.394], [3.887, 9.828, -14.373], [1.234, 6.09, -14.316], [1.315, 2.108, -14.286], [6.547, 9.836, -14.299], [6.588, 2.454, -14.21], [6.559, 5.75, -14.199], [7.859, 7.896, -13.223], [7.744, 0.316, -13.008], [4.412, 3.908, -12.953], [2.415, 8.142, -12.711], [5.119, 0.604, -12.707], [5.367, 7.858, -12.666], [0.354, 4.14, -12.486], [2.202, 0.132, -12.256], [3.54, 6.072, -12.0], [2.32, 2.637, -12.101], [4.157, 9.797, -11.897], [6.355, 3.007, -11.751], [0.874, 8.902, -10.921], [8.009, 11.118, -10.367], [6.027, 5.474, -11.316], [6.647, 7.765, -10.483], [6.219, 1.318, -9.952], [2.638, 4.343, -10.428], [0.296, 5.397, -10.238], [4.179, -0.002, -10.049], [2.124, 7.048, -9.973], [1.996, 0.989, -9.839], [4.433, 6.251, -9.464], [8.025, 10.046, -8.105], [4.032, 4.222, -8.049], [1.96, 2.826, -8.077], [6.031, 2.819, -8.016], [6.01, 8.558, -8.062], [7.991, 4.282, -8.053], [3.978, 9.978, -8.059], [1.97, 8.537, -8.026], [6.02, 7.095, -6.02], [6.02, 1.419, -6.02], [2.007, 7.095, -6.02], [2.007, 1.419, -6.02], [0.0, 0.0, -6.02], [0.0, 5.676, -6.02], [4.013, 0.0, -6.02], [4.013, 5.676, -6.02], [0.0, 9.932, -4.013], [0.0, 4.257, -4.013], [4.013, 9.932, -4.013], [4.013, 4.257, -4.013], [2.007, 2.838, -4.013], [2.007, 8.514, -4.013], [6.02, 2.838, -4.013], [6.02, 8.514, -4.013], [2.007, 1.419, -2.007], [2.007, 7.095, -2.007], [6.02, 1.419, -2.007], [6.02, 7.095, -2.007], [4.013, 5.676, -2.007], [4.013, 0.0, -2.007], [0.0, 5.676, -2.007], [0.0, 0.0, -2.007], [4.013, 4.257, 0.0], [4.013, 9.932, 0.0], [0.0, 4.257, 0.0], [0.0, 9.932, 0.0], [6.02, 8.514, 0.0], [6.02, 2.838, 0.0], [2.007, 8.514, 0.0], [2.007, 2.838, 0.0], [6.02, 7.095, 2.007], [6.02, 1.419, 2.007], [2.007, 7.095, 2.007], [2.007, 1.419, 2.007], [0.0, 0.0, 2.007], [0.0, 5.676, 2.007], [4.013, 0.0, 2.007], [4.013, 5.676, 2.007], [0.0, 9.932, 4.013], [0.0, 4.257, 4.013], [4.013, 9.932, 4.013], [4.013, 4.257, 4.013], [2.007, 2.838, 4.013], [2.007, 8.514, 4.013], [6.02, 2.838, 4.013], [6.02, 8.514, 4.013], [2.007, 1.419, 6.02], [2.007, 7.095, 6.02], [6.02, 1.419, 6.02], [6.02, 7.095, 6.02], [4.013, 5.676, 6.02], [4.013, 0.0, 6.02], [0.0, 5.676, 6.02], [0.0, 0.0, 6.02], [6.04, 2.867, 7.978], [4.011, 4.229, 7.984], [0.025, 4.256, 8.006], [2.006, 8.53, 8.023], [8.027, 9.929, 8.04], [6.028, 8.503, 8.082], [1.995, 2.801, 8.051], [4.001, 9.972, 8.116], [5.993, 1.434, 9.936], [4.118, 5.657, 9.962], [2.086, 7.032, 9.957], [7.972, 11.322, 10.05], [6.179, 7.036, 10.122], [0.21, 5.43, 10.141], [3.905, 0.158, 10.118], [1.813, 1.633, 10.258], [6.564, 5.065, 11.932], [1.009, 3.515, 11.884], [3.396, 4.314, 11.889], [6.468, 2.621, 12.027], [2.215, 7.816, 12.258], [6.16, 8.156, 12.374], [7.554, 10.321, 12.33], [4.384, 10.468, 12.346], [1.454, 1.397, 13.227], [1.919, 10.243, 13.198], [4.896, 3.684, 13.67], [0.305, 7.906, 13.729], [0.095, 5.297, 13.84], [4.063, 8.42, 13.688], [7.031, 0.981, 13.778], [2.493, 5.745, 13.701], [3.862, 0.755, 14.101], [6.041, 6.528, 14.419], [0.848, 3.14, 14.881], [3.213, 3.083, 15.382], [6.497, 3.07, 15.476], [5.674, 10.91, 15.454], [8.093, 10.13, 15.475], [3.879, 6.675, 15.564], [2.714, 10.301, 15.578], [7.364, 7.932, 16.239], [1.925, 8.12, 16.342], [7.518, 5.095, 16.523], [4.844, 4.6, 16.57], [4.839, 8.802, 16.488], [2.14, 1.16, 16.596], [2.158, 5.133, 16.628], [4.808, 1.56, 16.658], [7.501, 1.145, 16.661], [0.818, 3.091, 17.939], [0.887, 10.539, 17.966], [6.096, 6.766, 18.042], [6.251, 10.62, 18.023], [3.522, 10.663, 18.018], [3.57, 6.799, 18.137], [3.307, 3.082, 18.197], [0.688, 6.799, 18.194], [6.318, 3.019, 18.218], [4.824, 4.884, 19.34], [4.844, 1.157, 19.328], [4.844, 8.747, 19.246], [2.134, 4.976, 19.364], [2.157, 1.118, 19.314], [2.178, 8.699, 19.206], [7.502, 4.931, 19.347], [7.543, 1.106, 19.335], [7.508, 8.741, 19.24], [3.489, 3.028, 20.817], [3.504, 10.578, 20.777], [3.508, 6.849, 20.795], [0.828, 3.033, 20.782], [0.838, 10.549, 20.787], [0.824, 6.891, 20.806], [6.185, 3.011, 20.826], [6.183, 10.603, 20.782], [6.169, 6.85, 20.768], [2.16, 1.131, 22.136], [2.203, 8.702, 22.153], [2.156, 4.957, 22.131], [7.563, 1.124, 22.133], [7.481, 8.725, 22.138], [7.519, 4.942, 22.13], [4.806, 1.144, 22.137], [4.848, 8.713, 22.143], [4.846, 4.928, 22.13], [3.49, 3.082, 23.488], [3.5, 10.578, 23.466], [3.512, 6.807, 23.483], [0.84, 3.065, 23.472], [0.848, 10.576, 23.471], [0.83, 6.835, 23.48], [6.18, 3.043, 23.482], [6.172, 10.616, 23.452], [6.181, 6.814, 23.471], [2.16, 1.142, 24.931], [2.176, 8.665, 25.012], [2.17, 4.997, 25.022], [7.531, 1.13, 24.896], [7.51, 8.743, 24.891], [7.524, 4.934, 24.915], [4.823, 1.154, 24.884], [4.847, 8.702, 24.947], [4.837, 4.926, 24.977]]}}, {"contact_face": "(001)", "contact_strains_percent": [0.3, -1.6], "area_angstrom2": 91.1, "formula": "Ge98Pd74V27", "electron_barrier_eV": 0.65, "hole_barrier_eV": 0.01, "interface_energy_J_per_m2": 0.03, "rough_electron_barriers_at_the_semiconductors_upper_and_lower_faces_from_the_field_in_its_middle_eV": [0.48, 0.81], "depth_of_the_deepest_atom_whose_bonding_differs_from_the_bulks_angstrom": 4.0, "k_mesh": [4, 2, 1], "largest_force_eV_per_angstrom": 0.067, "relaxation_settled": true, "thickest_mixed_layer_angstrom": 3.8, "contact_atoms": 101, "contact_atoms_over_3.6_angstrom_from_the_semiconductors": 56, "structure_from_the_learned_potential": {"lattice_angstrom": [[8.027, 0.0, 0.0], [0.0, 11.351, 0.0], [3.336, -5.46, 39.639]], "species": ["V", "V", "V", "V", "V", "V", "V", "V", "V", "Pd", "Pd", "Pd", "Pd", "Pd", "Pd", "Pd", "Pd", "Pd", "Ge", "Ge", "Ge", "Pd", "Pd", "Pd", "Pd", "Ge", "Ge", "Ge", "Pd", "Ge", "Ge", "Pd", "Pd", "Ge", "Ge", "Ge", "Pd", "Ge", "Pd", "Pd", "Ge", "Ge", "Ge", "Ge", "Ge", "Ge", "Ge", "Ge", "Ge", "Ge", "Ge", "Ge", "Ge", "Ge", "Ge", "Ge", "Ge", "Ge", "Ge", "Ge", "Ge", "Ge", "Ge", "Ge", "Ge", "Ge", "Ge", "Ge", "Ge", "Ge", "Ge", "Ge", "Ge", "Ge", "Ge", "Ge", "Ge", "Ge", "Ge", "Ge", "Ge", "Ge", "Ge", "Ge", "Ge", "Ge", "Ge", "Ge", "Ge", "Ge", "Ge", "Ge", "Ge", "Ge", "Ge", "Ge", "Ge", "Ge", "Ge", "Ge", "Ge", "Ge", "Ge", "Ge", "Ge", "Ge", "Ge", "Ge", "Ge", "Ge", "Ge", "Ge", "Ge", "Ge", "Ge", "Ge", "Ge", "Ge", "Ge", "Ge", "Pd", "Pd", "Pd", "Ge", "Ge", "Ge", "Ge", "Pd", "Pd", "Pd", "Pd", "Pd", "Pd", "Pd", "Ge", "Ge", "Pd", "Pd", "Pd", "Pd", "Pd", "Pd", "Pd", "Pd", "Pd", "V", "V", "V", "V", "V", "V", "V", "V", "V", "Pd", "Pd", "Pd", "Pd", "Pd", "Pd", "Pd", "Pd", "Pd", "Pd", "Pd", "Pd", "Pd", "Pd", "Pd", "Pd", "Pd", "Pd", "V", "V", "V", "V", "V", "V", "V", "V", "V", "Pd", "Pd", "Pd", "Pd", "Pd", "Pd", "Pd", "Pd", "Pd", "Pd", "Pd", "Pd", "Pd", "Pd", "Pd", "Pd", "Pd", "Pd"], "cartesian_positions_angstrom": [[1.383, 6.612, -15.593], [4.962, 7.823, -15.548], [3.989, 10.479, -15.508], [5.85, 5.37, -15.491], [3.096, 1.64, -15.497], [6.672, 2.769, -15.44], [7.57, 0.257, -15.461], [0.478, 9.122, -15.346], [2.257, 4.114, -15.343], [3.748, 6.046, -14.11], [5.219, 0.912, -14.05], [4.582, 3.533, -14.014], [7.155, 7.284, -14.043], [7.908, 4.681, -13.998], [0.815, 2.198, -14.002], [3.036, 8.657, -13.95], [5.887, 9.651, -13.813], [1.705, 10.988, -13.845], [1.457, 6.539, -13.134], [3.054, 1.652, -12.954], [7.381, 0.241, -12.913], [2.26, 4.173, -12.493], [6.654, 2.593, -12.264], [5.795, 5.538, -12.237], [0.928, 8.713, -12.029], [4.289, 9.234, -11.85], [6.609, 7.894, -11.692], [7.989, 4.447, -11.431], [3.263, 6.962, -11.427], [4.477, 3.518, -11.402], [1.53, 10.99, -11.195], [6.974, 10.33, -10.772], [2.78, 1.819, -10.534], [4.276, 11.124, -10.132], [6.28, 1.408, -10.125], [1.388, 7.365, -9.927], [1.812, 4.888, -9.784], [4.637, 5.702, -9.883], [7.115, 6.298, -9.743], [0.527, 0.732, -9.245], [6.147, 8.247, -8.211], [1.888, 2.67, -8.225], [7.97, 4.392, -8.102], [4.136, 9.82, -8.032], [6.041, 2.812, -8.054], [3.932, 4.189, -8.01], [7.951, 9.988, -8.071], [1.985, 8.645, -7.938], [6.02, 7.095, -6.02], [6.02, 1.419, -6.02], [2.007, 7.095, -6.02], [2.007, 1.419, -6.02], [0.0, 0.0, -6.02], [0.0, 5.676, -6.02], [4.013, 0.0, -6.02], [4.013, 5.676, -6.02], [0.0, 9.932, -4.013], [0.0, 4.257, -4.013], [4.013, 9.932, -4.013], [4.013, 4.257, -4.013], [2.007, 2.838, -4.013], [2.007, 8.514, -4.013], [6.02, 2.838, -4.013], [6.02, 8.514, -4.013], [2.007, 1.419, -2.007], [2.007, 7.095, -2.007], [6.02, 1.419, -2.007], [6.02, 7.095, -2.007], [4.013, 5.676, -2.007], [4.013, 0.0, -2.007], [0.0, 5.676, -2.007], [0.0, 0.0, -2.007], [4.013, 4.257, 0.0], [4.013, 9.932, 0.0], [0.0, 4.257, 0.0], [0.0, 9.932, 0.0], [6.02, 8.514, 0.0], [6.02, 2.838, 0.0], [2.007, 8.514, 0.0], [2.007, 2.838, 0.0], [6.02, 7.095, 2.007], [6.02, 1.419, 2.007], [2.007, 7.095, 2.007], [2.007, 1.419, 2.007], [0.0, 0.0, 2.007], [0.0, 5.676, 2.007], [4.013, 0.0, 2.007], [4.013, 5.676, 2.007], [0.0, 9.932, 4.013], [0.0, 4.257, 4.013], [4.013, 9.932, 4.013], [4.013, 4.257, 4.013], [2.007, 2.838, 4.013], [2.007, 8.514, 4.013], [6.02, 2.838, 4.013], [6.02, 8.514, 4.013], [2.007, 1.419, 6.02], [2.007, 7.095, 6.02], [6.02, 1.419, 6.02], [6.02, 7.095, 6.02], [4.013, 5.676, 6.02], [4.013, 0.0, 6.02], [0.0, 5.676, 6.02], [0.0, 0.0, 6.02], [4.027, 9.856, 7.966], [1.982, 2.9, 7.97], [7.986, 4.281, 8.017], [6.059, 8.509, 8.037], [0.037, 9.921, 8.027], [5.983, 2.84, 8.043], [2.024, 8.451, 8.086], [3.988, 4.31, 8.119], [1.984, 1.343, 9.844], [3.968, 11.29, 9.921], [8.02, 5.749, 9.987], [6.004, 1.305, 9.982], [-0.003, 11.274, 10.111], [6.364, 7.631, 10.33], [2.062, 7.235, 10.315], [3.731, 5.285, 10.46], [6.035, 5.265, 11.455], [4.309, 7.658, 11.681], [1.356, 4.806, 11.804], [7.655, 9.375, 11.853], [5.99, 2.796, 11.951], [3.414, 10.138, 12.062], [2.26, 2.24, 12.094], [1.764, 8.363, 12.53], [1.156, 11.254, 12.725], [3.868, 3.947, 12.691], [4.512, 1.111, 12.998], [0.103, 2.597, 13.161], [6.637, 7.411, 13.216], [5.605, 9.932, 13.161], [2.941, 6.22, 13.372], [7.45, 5.027, 13.508], [6.936, 0.551, 14.538], [3.201, 10.548, 14.579], [-0.032, 9.414, 14.589], [4.152, 8.068, 14.603], [5.106, 5.574, 14.632], [5.863, 3.019, 14.613], [2.399, 1.772, 14.604], [1.719, 4.333, 14.645], [0.818, 6.868, 14.703], [5.603, 9.983, 15.881], [6.49, 7.497, 15.916], [4.67, 1.071, 15.897], [0.181, 2.447, 15.948], [1.082, 11.309, 15.982], [7.384, 4.912, 16.067], [3.793, 3.685, 16.076], [2.94, 6.204, 16.15], [2.029, 8.702, 16.11], [3.359, 10.621, 17.275], [7.796, 9.355, 17.286], [4.298, 8.119, 17.305], [2.459, 1.789, 17.286], [6.894, 0.52, 17.251], [1.558, 4.302, 17.338], [6.008, 3.037, 17.294], [0.653, 6.83, 17.359], [5.176, 5.585, 17.33], [1.12, 11.241, 18.73], [5.588, 10.0, 18.767], [2.024, 8.729, 18.761], [0.219, 2.4, 18.749], [4.684, 1.16, 18.733], [7.362, 4.924, 18.799], [3.804, 3.69, 18.77], [6.478, 7.471, 18.791], [2.92, 6.213, 18.784], [6.925, 0.516, 20.074], [3.353, 10.62, 20.081], [7.81, 9.356, 20.102], [6.024, 3.036, 20.098], [2.46, 1.794, 20.072], [5.138, 5.573, 20.121], [1.569, 4.309, 20.116], [4.242, 8.101, 20.112], [0.672, 6.831, 20.114], [1.143, 11.254, 21.418], [5.576, 9.976, 21.443], [2.013, 8.732, 21.441], [0.239, 2.423, 21.428], [4.694, 1.153, 21.391], [7.358, 4.935, 21.464], [3.804, 3.687, 21.456], [6.455, 7.456, 21.452], [2.907, 6.204, 21.451], [6.93, 0.522, 22.848], [3.36, 10.605, 22.913], [7.816, 9.369, 22.906], [6.034, 3.054, 22.928], [2.491, 1.793, 22.874], [5.109, 5.564, 22.972], [1.571, 4.303, 22.974], [4.222, 8.098, 22.931], [0.672, 6.836, 22.881]]}, "structure_relaxed_in_r2scan": {"lattice_angstrom": [[8.027, 0.0, 0.0], [0.0, 11.351, 0.0], [3.331, -5.444, 39.618]], "species": ["V", "V", "V", "V", "V", "V", "V", "V", "V", "Pd", "Pd", "Pd", "Pd", "Pd", "Pd", "Pd", "Pd", "Pd", "Ge", "Ge", "Ge", "Pd", "Pd", "Pd", "Pd", "Ge", "Ge", "Ge", "Pd", "Ge", "Ge", "Pd", "Pd", "Ge", "Ge", "Ge", "Pd", "Ge", "Pd", "Pd", "Ge", "Ge", "Ge", "Ge", "Ge", "Ge", "Ge", "Ge", "Ge", "Ge", "Ge", "Ge", "Ge", "Ge", "Ge", "Ge", "Ge", "Ge", "Ge", "Ge", "Ge", "Ge", "Ge", "Ge", "Ge", "Ge", "Ge", "Ge", "Ge", "Ge", "Ge", "Ge", "Ge", "Ge", "Ge", "Ge", "Ge", "Ge", "Ge", "Ge", "Ge", "Ge", "Ge", "Ge", "Ge", "Ge", "Ge", "Ge", "Ge", "Ge", "Ge", "Ge", "Ge", "Ge", "Ge", "Ge", "Ge", "Ge", "Ge", "Ge", "Ge", "Ge", "Ge", "Ge", "Ge", "Ge", "Ge", "Ge", "Ge", "Ge", "Ge", "Ge", "Ge", "Ge", "Ge", "Ge", "Ge", "Ge", "Ge", "Ge", "Pd", "Pd", "Pd", "Ge", "Ge", "Ge", "Ge", "Pd", "Pd", "Pd", "Pd", "Pd", "Pd", "Pd", "Ge", "Ge", "Pd", "Pd", "Pd", "Pd", "Pd", "Pd", "Pd", "Pd", "Pd", "V", "V", "V", "V", "V", "V", "V", "V", "V", "Pd", "Pd", "Pd", "Pd", "Pd", "Pd", "Pd", "Pd", "Pd", "Pd", "Pd", "Pd", "Pd", "Pd", "Pd", "Pd", "Pd", "Pd", "V", "V", "V", "V", "V", "V", "V", "V", "V", "Pd", "Pd", "Pd", "Pd", "Pd", "Pd", "Pd", "Pd", "Pd", "Pd", "Pd", "Pd", "Pd", "Pd", "Pd", "Pd", "Pd", "Pd"], "cartesian_positions_angstrom": [[1.374, 6.591, -15.58], [4.959, 7.788, -15.501], [4.019, 10.434, -15.457], [5.848, 5.381, -15.474], [3.105, 1.604, -15.496], [6.674, 2.83, -15.441], [7.594, 0.262, -15.456], [0.462, 9.134, -15.324], [2.26, 4.07, -15.326], [3.718, 6.032, -14.092], [5.272, 0.923, -14.071], [4.578, 3.531, -14.015], [7.151, 7.278, -14.04], [7.928, 4.677, -13.986], [0.819, 2.182, -14.014], [3.047, 8.638, -13.888], [5.926, 9.673, -13.798], [1.733, 10.987, -13.897], [1.441, 6.583, -13.125], [3.093, 1.666, -12.96], [7.404, 0.244, -12.901], [2.262, 4.183, -12.46], [6.648, 2.595, -12.262], [5.777, 5.529, -12.241], [0.884, 8.722, -11.986], [4.3, 9.301, -11.829], [6.552, 7.892, -11.693], [7.98, 4.445, -11.424], [3.237, 6.974, -11.427], [4.473, 3.503, -11.39], [1.533, 11.003, -11.268], [6.946, 10.321, -10.795], [2.76, 1.81, -10.527], [4.278, 11.172, -10.11], [6.269, 1.408, -10.107], [1.384, 7.371, -9.909], [1.75, 4.896, -9.762], [4.612, 5.737, -9.862], [7.089, 6.315, -9.752], [0.522, 0.699, -9.291], [6.148, 8.241, -8.205], [1.886, 2.656, -8.237], [7.959, 4.369, -8.087], [4.148, 9.82, -8.039], [6.027, 2.809, -8.047], [3.938, 4.171, -7.998], [7.936, 9.985, -8.069], [1.98, 8.663, -7.929], [6.02, 7.095, -6.02], [6.02, 1.419, -6.02], [2.007, 7.095, -6.02], [2.007, 1.419, -6.02], [0.0, 0.0, -6.02], [0.0, 5.676, -6.02], [4.013, 0.0, -6.02], [4.013, 5.676, -6.02], [0.0, 9.932, -4.013], [0.0, 4.257, -4.013], [4.013, 9.932, -4.013], [4.013, 4.257, -4.013], [2.007, 2.838, -4.013], [2.007, 8.514, -4.013], [6.02, 2.838, -4.013], [6.02, 8.514, -4.013], [2.007, 1.419, -2.007], [2.007, 7.095, -2.007], [6.02, 1.419, -2.007], [6.02, 7.095, -2.007], [4.013, 5.676, -2.007], [4.013, 0.0, -2.007], [0.0, 5.676, -2.007], [0.0, 0.0, -2.007], [4.013, 4.257, 0.0], [4.013, 9.932, 0.0], [0.0, 4.257, 0.0], [0.0, 9.932, 0.0], [6.02, 8.514, 0.0], [6.02, 2.838, 0.0], [2.007, 8.514, 0.0], [2.007, 2.838, 0.0], [6.02, 7.095, 2.007], [6.02, 1.419, 2.007], [2.007, 7.095, 2.007], [2.007, 1.419, 2.007], [0.0, 0.0, 2.007], [0.0, 5.676, 2.007], [4.013, 0.0, 2.007], [4.013, 5.676, 2.007], [0.0, 9.932, 4.013], [0.0, 4.257, 4.013], [4.013, 9.932, 4.013], [4.013, 4.257, 4.013], [2.007, 2.838, 4.013], [2.007, 8.514, 4.013], [6.02, 2.838, 4.013], [6.02, 8.514, 4.013], [2.007, 1.419, 6.02], [2.007, 7.095, 6.02], [6.02, 1.419, 6.02], [6.02, 7.095, 6.02], [4.013, 5.676, 6.02], [4.013, 0.0, 6.02], [0.0, 5.676, 6.02], [0.0, 0.0, 6.02], [4.017, 9.867, 7.974], [1.988, 2.884, 7.995], [7.993, 4.267, 8.015], [6.049, 8.517, 8.035], [0.031, 9.923, 8.027], [5.986, 2.832, 8.039], [2.016, 8.447, 8.085], [4.002, 4.302, 8.11], [1.956, 1.334, 9.893], [3.967, 11.302, 9.941], [8.034, 5.814, 9.915], [6.013, 1.324, 10.001], [-0.029, 11.24, 10.132], [6.414, 7.633, 10.327], [2.072, 7.231, 10.324], [3.81, 5.347, 10.393], [6.117, 5.245, 11.41], [4.328, 7.655, 11.638], [1.306, 4.875, 11.817], [7.704, 9.358, 11.889], [5.986, 2.79, 11.977], [3.435, 10.173, 12.087], [2.284, 2.275, 12.122], [1.835, 8.38, 12.564], [1.162, 11.273, 12.759], [3.883, 4.023, 12.589], [4.497, 1.127, 12.995], [0.112, 2.583, 13.155], [6.586, 7.421, 13.215], [5.609, 9.944, 13.155], [2.939, 6.227, 13.406], [7.424, 5.016, 13.5], [6.936, 0.552, 14.537], [3.215, 10.564, 14.579], [-0.05, 9.416, 14.557], [4.134, 8.072, 14.584], [5.123, 5.577, 14.64], [5.854, 3.006, 14.592], [2.409, 1.792, 14.606], [1.703, 4.342, 14.627], [0.774, 6.872, 14.663], [5.593, 10.008, 15.874], [6.458, 7.538, 15.904], [4.665, 1.068, 15.877], [0.191, 2.417, 15.93], [1.099, 11.318, 15.959], [7.385, 4.886, 16.072], [3.792, 3.722, 16.078], [2.92, 6.206, 16.106], [2.019, 8.69, 16.069], [3.356, 10.614, 17.252], [7.799, 9.359, 17.249], [4.285, 8.115, 17.279], [2.459, 1.796, 17.273], [6.897, 0.524, 17.243], [1.55, 4.304, 17.32], [6.008, 3.043, 17.28], [0.646, 6.824, 17.33], [5.17, 5.589, 17.314], [1.116, 11.247, 18.712], [5.588, 9.996, 18.745], [2.014, 8.728, 18.734], [0.216, 2.405, 18.743], [4.68, 1.152, 18.713], [7.353, 4.927, 18.793], [3.803, 3.686, 18.76], [6.479, 7.476, 18.771], [2.914, 6.209, 18.759], [6.922, 0.515, 20.061], [3.35, 10.614, 20.062], [7.811, 9.363, 20.086], [6.023, 3.034, 20.093], [2.46, 1.8, 20.062], [5.135, 5.585, 20.106], [1.569, 4.31, 20.117], [4.241, 8.101, 20.087], [0.669, 6.828, 20.1], [1.143, 11.253, 21.41], [5.57, 9.974, 21.426], [2.012, 8.728, 21.426], [0.229, 2.425, 21.434], [4.693, 1.157, 21.379], [7.355, 4.934, 21.478], [3.81, 3.69, 21.459], [6.456, 7.457, 21.44], [2.905, 6.199, 21.439], [6.918, 0.521, 22.844], [3.365, 10.616, 22.902], [7.808, 9.364, 22.896], [6.023, 3.051, 22.955], [2.485, 1.801, 22.873], [5.117, 5.57, 22.964], [1.567, 4.307, 22.98], [4.216, 8.095, 22.907], [0.675, 6.835, 22.873]]}}, {"contact_face": "(001)", "contact_strains_percent": [6.4, 4.4], "area_angstrom2": 45.6, "formula": "Ge48Pd35V12", "electron_barrier_eV": 0.76, "hole_barrier_eV": -0.11, "interface_energy_J_per_m2": -0.3, "rough_electron_barriers_at_the_semiconductors_upper_and_lower_faces_from_the_field_in_its_middle_eV": [0.66, 0.86], "depth_of_the_deepest_atom_whose_bonding_differs_from_the_bulks_angstrom": 4.0, "k_mesh": [4, 4, 1], "largest_force_eV_per_angstrom": 0.11, "relaxation_settled": true, "thickest_mixed_layer_angstrom": 3.9, "contact_atoms": 47, "contact_atoms_over_3.6_angstrom_from_the_semiconductors": 21, "structure_from_the_learned_potential": {"lattice_angstrom": [[4.013, 5.676, 0.0], [-4.013, 5.676, 0.0], [-0.383, 4.573, 38.38]], "species": ["V", "V", "V", "V", "Pd", "Pd", "Pd", "Pd", "Ge", "Pd", "Ge", "Pd", "Ge", "Ge", "Pd", "Pd", "Pd", "Ge", "Ge", "Ge", "Ge", "Ge", "Ge", "Ge", "Ge", "Ge", "Ge", "Ge", "Ge", "Ge", "Ge", "Ge", "Ge", "Ge", "Ge", "Ge", "Ge", "Ge", "Ge", "Ge", "Ge", "Ge", "Ge", "Ge", "Ge", "Ge", "Ge", "Ge", "Ge", "Ge", "Ge", "Ge", "Ge", "Ge", "Ge", "Pd", "Ge", "Ge", "Pd", "Pd", "Pd", "Ge", "Ge", "Pd", "Pd", "Ge", "Ge", "Pd", "Pd", "Pd", "Pd", "V", "V", "V", "V", "Pd", "Pd", "Pd", "Pd", "Pd", "Pd", "Pd", "Pd", "V", "V", "V", "V", "Pd", "Pd", "Pd", "Pd", "Pd", "Pd", "Pd", "Pd"], "cartesian_positions_angstrom": [[2.264, 2.254, -15.405], [-1.757, 5.366, -15.389], [2.239, 5.06, -15.312], [2.25, 7.874, -15.311], [0.752, 9.533, -13.745], [-0.23, 3.841, -13.781], [0.198, 1.016, -13.864], [0.29, 6.658, -13.943], [2.327, 5.268, -12.837], [2.26, 2.796, -12.939], [-1.735, 5.84, -12.755], [2.158, 7.58, -12.109], [0.088, 8.718, -11.268], [0.297, 2.816, -11.384], [3.874, 5.47, -10.585], [2.188, 1.607, -10.331], [-1.587, 4.35, -10.893], [2.042, 6.826, -9.757], [-0.127, 5.758, -9.567], [3.966, 4.428, -8.251], [2.1, 2.743, -8.146], [0.044, 4.084, -7.861], [1.938, 8.555, -7.99], [-2.007, 7.095, -6.02], [2.007, 7.095, -6.02], [-4.013, 5.676, -6.02], [0.0, 5.676, -6.02], [0.0, 9.932, -4.013], [0.0, 4.257, -4.013], [-2.007, 8.514, -4.013], [-2.007, 2.838, -4.013], [-2.007, 7.095, -2.007], [2.007, 7.095, -2.007], [-4.013, 5.676, -2.007], [0.0, 5.676, -2.007], [0.0, 9.932, 0.0], [0.0, 4.257, 0.0], [-2.007, 8.514, 0.0], [-2.007, 2.838, 0.0], [-2.007, 7.095, 2.007], [2.007, 7.095, 2.007], [-4.013, 5.676, 2.007], [0.0, 5.676, 2.007], [0.0, 9.932, 4.013], [0.0, 4.257, 4.013], [-2.007, 8.514, 4.013], [-2.007, 2.838, 4.013], [-2.007, 7.095, 6.02], [2.007, 7.095, 6.02], [-4.013, 5.676, 6.02], [0.0, 5.676, 6.02], [1.966, 2.847, 8.062], [1.975, 8.483, 8.005], [-0.038, 4.327, 8.191], [-0.049, 9.949, 8.091], [-0.348, 6.918, 9.069], [2.138, 6.671, 9.732], [-2.09, 5.724, 10.379], [-2.142, 8.201, 10.803], [3.638, 4.879, 10.472], [0.357, 4.892, 10.689], [0.265, 8.246, 11.266], [-0.518, 2.631, 11.267], [-2.146, 4.159, 12.357], [1.886, 6.824, 12.424], [1.89, 4.305, 12.744], [-2.151, 6.703, 12.896], [-0.178, 8.288, 13.778], [-0.12, 2.619, 13.802], [3.873, 5.453, 13.836], [-0.13, 5.446, 13.835], [1.87, 6.788, 15.198], [-2.137, 4.144, 15.214], [1.869, 3.967, 15.303], [-2.147, 6.934, 15.371], [-0.13, 5.458, 16.503], [-0.092, 8.301, 16.477], [3.872, 5.458, 16.503], [-0.175, 2.624, 16.493], [-2.138, 6.886, 17.888], [1.872, 4.021, 17.851], [1.87, 6.868, 17.819], [-2.142, 4.052, 17.83], [-0.149, 2.616, 19.175], [-0.143, 5.448, 19.159], [-0.124, 8.303, 19.168], [3.883, 5.455, 19.148], [-2.139, 6.894, 20.512], [1.868, 4.043, 20.477], [1.866, 6.878, 20.455], [-2.136, 4.016, 20.473], [-0.11, 2.621, 21.903], [-0.164, 5.46, 21.825], [-0.155, 8.296, 21.885], [3.907, 5.462, 21.789]]}, "structure_relaxed_in_r2scan": {"lattice_angstrom": [[4.013, 5.676, 0.0], [-4.013, 5.676, 0.0], [-0.392, 4.566, 38.39]], "species": ["V", "V", "V", "V", "Pd", "Pd", "Pd", "Pd", "Ge", "Pd", "Ge", "Pd", "Ge", "Ge", "Pd", "Pd", "Pd", "Ge", "Ge", "Ge", "Ge", "Ge", "Ge", "Ge", "Ge", "Ge", "Ge", "Ge", "Ge", "Ge", "Ge", "Ge", "Ge", "Ge", "Ge", "Ge", "Ge", "Ge", "Ge", "Ge", "Ge", "Ge", "Ge", "Ge", "Ge", "Ge", "Ge", "Ge", "Ge", "Ge", "Ge", "Ge", "Ge", "Ge", "Ge", "Pd", "Ge", "Ge", "Pd", "Pd", "Pd", "Ge", "Ge", "Pd", "Pd", "Ge", "Ge", "Pd", "Pd", "Pd", "Pd", "V", "V", "V", "V", "Pd", "Pd", "Pd", "Pd", "Pd", "Pd", "Pd", "Pd", "V", "V", "V", "V", "Pd", "Pd", "Pd", "Pd", "Pd", "Pd", "Pd", "Pd"], "cartesian_positions_angstrom": [[2.28, 2.121, -15.371], [-1.736, 5.339, -15.424], [2.235, 5.094, -15.31], [2.275, 7.97, -15.353], [0.803, 9.523, -13.748], [-0.212, 3.857, -13.787], [0.192, 1.056, -13.885], [0.358, 6.682, -13.973], [2.392, 5.294, -12.839], [2.28, 2.855, -12.943], [-1.715, 5.906, -12.846], [2.178, 7.565, -12.086], [0.104, 8.717, -11.283], [0.311, 2.839, -11.436], [3.83, 5.457, -10.508], [2.184, 1.618, -10.344], [-1.597, 4.392, -11.021], [1.997, 6.842, -9.726], [-0.149, 5.726, -9.608], [3.954, 4.416, -8.205], [2.105, 2.736, -8.144], [0.038, 4.068, -7.862], [1.928, 8.564, -7.957], [-2.007, 7.095, -6.02], [2.007, 7.095, -6.02], [-4.013, 5.676, -6.02], [0.0, 5.676, -6.02], [0.0, 9.932, -4.013], [0.0, 4.257, -4.013], [-2.007, 8.514, -4.013], [-2.007, 2.838, -4.013], [-2.007, 7.095, -2.007], [2.007, 7.095, -2.007], [-4.013, 5.676, -2.007], [0.0, 5.676, -2.007], [0.0, 9.932, 0.0], [0.0, 4.257, 0.0], [-2.007, 8.514, 0.0], [-2.007, 2.838, 0.0], [-2.007, 7.095, 2.007], [2.007, 7.095, 2.007], [-4.013, 5.676, 2.007], [0.0, 5.676, 2.007], [0.0, 9.932, 4.013], [0.0, 4.257, 4.013], [-2.007, 8.514, 4.013], [-2.007, 2.838, 4.013], [-2.007, 7.095, 6.02], [2.007, 7.095, 6.02], [-4.013, 5.676, 6.02], [0.0, 5.676, 6.02], [1.991, 2.859, 8.048], [1.971, 8.53, 7.999], [-0.018, 4.291, 8.149], [-0.058, 9.981, 8.074], [-0.52, 6.683, 8.916], [1.977, 6.745, 9.76], [-2.151, 5.716, 10.406], [-2.11, 8.2, 10.687], [3.546, 4.923, 10.459], [0.391, 4.852, 10.695], [0.248, 8.27, 11.286], [-0.46, 2.596, 11.326], [-2.139, 4.147, 12.374], [1.889, 6.827, 12.428], [1.913, 4.297, 12.704], [-2.133, 6.741, 12.849], [-0.177, 8.292, 13.803], [-0.117, 2.613, 13.846], [3.877, 5.446, 13.857], [-0.115, 5.442, 13.839], [1.868, 6.841, 15.202], [-2.134, 4.063, 15.217], [1.881, 4.08, 15.292], [-2.144, 6.747, 15.344], [-0.121, 5.449, 16.51], [-0.132, 8.293, 16.491], [3.871, 5.455, 16.517], [-0.128, 2.615, 16.518], [-2.129, 6.878, 17.865], [1.876, 4.038, 17.832], [1.869, 6.87, 17.82], [-2.14, 4.051, 17.817], [-0.156, 2.61, 19.18], [-0.144, 5.434, 19.162], [-0.109, 8.317, 19.168], [3.896, 5.435, 19.142], [-2.131, 6.895, 20.51], [1.869, 4.027, 20.481], [1.866, 6.854, 20.489], [-2.131, 4.013, 20.485], [-0.138, 2.612, 21.909], [-0.172, 5.448, 21.816], [-0.119, 8.288, 21.887], [3.91, 5.462, 21.77]]}}], "notes_on_the_results": {"notes": ["at hole barriers under 0.02 eV the Fermi level is inside r²SCAN's own valence band, whose holes may hold the barrier up", "in all of its cells the two crystals have mixed, so the interface isn't abrupt: the barrier there is that of the mixed layer found, and not of the contact's own crystal and face, and the interface energy includes the heat of that reaction, as far as this thin cell and short search let it go", "the search could add or remove atoms at the chemical potentials given, as if from a reservoir, and the interface energy includes what that gained; had the two crystals been their only source, with pure elements left over, the same cells would give 0.25 J/m², or less if those elements reacted in turn"]}, "run_times": ["structure search with the learned potential PET-MAD, 9 runs (95 to 209 atoms): 573 to 1,351 s each on 16 vCPUs (AMD EPYC).", "r²SCAN relaxation in our DFT code, 2 runs (199 to 209 atoms): 259 to 290 s each on 60 vCPUs (Intel Xeon).", "r²SCAN single point in our DFT code (209 atoms): 837 s on 60 vCPUs (Intel Xeon).", "r²SCAN single point in our DFT code (199 atoms): 213 s on 60 vCPUs (Intel Xeon).", "r²SCAN relaxation in our DFT code (95 atoms): 114 s on 16 vCPUs (AMD EPYC).", "r²SCAN single point in our DFT code (95 atoms): 155 s on 16 vCPUs (Intel Xeon)."]}